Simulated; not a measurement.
{"formula": "SmEr3S6", "space_group": "P2_1/m", "property": "lattice thermal conductivity", "of": {"temperature_K": 300}, "method": {"name": "the phonons' Boltzmann equation with three-phonon, four-phonon and isotope scattering, and wave-like tunnelling between branches, on forces from r²SCAN", "program": "Our DFT code, phono3py 4.13 and FourPhonon 1.3, with our own scripts for the force constants", "known_error": "In our test of r²SCAN near 300 K on 44 crystals that are bonded in three dimensions, it lay typically 13% above single crystals' measured values and 50% above polycrystals', and one in ten was off by a factor of 2."}, "notes": ["The crystal is taken as perfectly ordered, and any mixing of its elements on one kind of site, as in a solid solution, would usually lower the conductivity, and greatly if their masses differ widely.", "The conductivity is a mean over directions, for the perfect lattice as it is at 0 K, whether or not that survives to this temperature.", "The force constants were fitted to the forces in 70 randomly displaced supercells, with Born charges found by perturbation theory in our DFT code with r²SCAN.", "The strongest bonds set the cubic forces' share, which says little of a loosely held atom.", "The carriers' medians are weighted by the heat that each mode carries, and that of the free path needn't be the product of the other two. These medians follow whichever modes still carry the heat, so more scattering can raise them.", "Branches are counted from the lowest at each wavevector.", "The phonons' mesh has 325 wavevectors, and a listed mode's share of the heat is that of all its equivalent wavevectors together. The modes nearest Γ also stand for the longer waves that the mesh misses, so their shares, and those of the lowest frequencies, depend on the mesh.", "Tunnelling between branches is in the conductivity, and is left out of the shares of the heat and of the medians.", "An element's sites are numbered in the order in which the structure lists them.", "Wavevectors q are in the reciprocal axes of the conventional cell.", "Our tests of these vibrations against measurement had no crystal with a partly filled 4f shell in the core.", "The remaining notes are on the crystal's structure and ground state.", "Sm and Er are calculated as trivalent, with their 4f electrons held in the core, so those moments and levels are left out. Their PAW files are pslibrary's, regenerated with an added f projector that was set by agreement with VASP.", "Sm's empty 4f level may really lie below the conduction band, and narrow the gap.", "The gap in r²SCAN is typically 20 to 30% too narrow, by our tests."], "values": {"conductivity_W_per_m_K": 3.4, "conductivity_by_axis_W_per_m_K": {"a": 2.4, "b": 4.4, "c": 3.3}, "principal_conductivities_W_per_m_K": [2.4, 3.5, 4.4], "isotopically_pure_conductivity_W_per_m_K": 3.5, "conductivity_in_100_nm_grains_W_per_m_K": 2.3, "conductivity_by_axis_within_one_100_nm_grain_W_per_m_K": {"a": 1.6, "b": 3.2, "c": 2.0}, "frequency_below_which_heat_is_carried_in_100_nm_grains_cm-1": {"50%": 58, "90%": 112}, "percent_of_heat_by_the_lowest_three_branches_in_100_nm_grains": 46, "lattice_thermal_diffusivity_mm2_per_s": 2.0, "isochoric_heat_capacity_MJ_per_m3_K": 1.67, "heat_carriers": {"median_free_path_nm": 37, "median_speed_km_per_s": 2.2, "median_lifetime_ps": 17, "percent_of_heat_capacity_that_carries_half_the_heat": 0.93}, "frequency_below_which_heat_is_carried_cm-1": {"50%": 43, "90%": 100}, "percent_of_heat_by_frequency_cm-1": {"0 to 20": 8, "20 to 40": 36, "40 to 60": 22, "60 to 80": 13, "80 to 100": 10, "100 to 120": 4, "120 to 140": 2, "over 140": 4}, "percent_of_heat_by_branch": {"1": 16, "2": 21, "3": 23, "4": 5, "5": 3, "6": 4, "7 to 60": 29}, "modes_that_carry_the_most_heat": [{"branch": 3, "at": "q = (0, 0, 1/5)", "equivalent_wavevectors": 2, "frequency_cm-1": 31, "speed_km_per_s": 4.8, "lifetime_ps": 67, "percent_of_heat": 4.7}, {"branch": 3, "at": "q = (0, 1/13, 0)", "equivalent_wavevectors": 2, "frequency_cm-1": 31, "speed_km_per_s": 4.6, "lifetime_ps": 51, "percent_of_heat": 3.6}, {"branch": 3, "at": "q = (1/5, 0, 0)", "equivalent_wavevectors": 2, "frequency_cm-1": 30, "speed_km_per_s": 4.5, "lifetime_ps": 42, "percent_of_heat": 2.7}, {"branch": 3, "at": "q = (0, 1/13, 1/5)", "equivalent_wavevectors": 4, "frequency_cm-1": 42, "speed_km_per_s": 4.3, "lifetime_ps": 26, "percent_of_heat": 2.6}, {"branch": 3, "at": "q = (1/5, 1/13, 0)", "equivalent_wavevectors": 4, "frequency_cm-1": 39, "speed_km_per_s": 4.0, "lifetime_ps": 22, "percent_of_heat": 2.0}, {"branch": 2, "at": "q = (0, 1/13, 1/5)", "equivalent_wavevectors": 4, "frequency_cm-1": 24, "speed_km_per_s": 2.6, "lifetime_ps": 54, "percent_of_heat": 2.0}, {"branch": 1, "at": "q = (0, 0, 1/5)", "equivalent_wavevectors": 2, "frequency_cm-1": 16, "speed_km_per_s": 2.5, "lifetime_ps": 100, "percent_of_heat": 1.9}, {"branch": 2, "at": "q = (1/5, 1/13, 0)", "equivalent_wavevectors": 4, "frequency_cm-1": 25, "speed_km_per_s": 2.6, "lifetime_ps": 48, "percent_of_heat": 1.8}], "heat_capacity_weighted_anharmonic_linewidth_percent_of_frequency": 1.8, "cubic_forces_at_classical_thermal_displacements_percent_of_harmonic": 17, "four_phonon_percent_of_heat_carrying_phonons_scattering": 4, "tunnelling_percent_of_conductivity": 6}, "structure": {"cell": {"a": 10.965, "b": 3.933, "c": 11.23, "beta": 108.84}, "sites": [["Sm", "2e", 0.0475, 0.25, 0.1938], ["Er", "2e", 0.1613, 0.25, 0.5858], ["Er", "2e", 0.4384, 0.25, 0.3324], ["Er", "2e", 0.681, 0.25, 0.0023], ["S", "2e", 0.1159, 0.25, 0.9633], ["S", "2e", 0.3955, 0.25, 0.56], ["S", "2e", 0.4775, 0.25, 0.1122], ["S", "2e", 0.738, 0.25, 0.7733], ["S", "2e", 0.8046, 0.25, 0.2511], ["S", "2e", 0.9183, 0.25, 0.5949]], "relaxed_in": "r²SCAN", "starting_structure": "a calculated one from the Materials Project"}, "ground_state": {"method": "r²SCAN", "program": "our DFT code", "energy_above_hull_meV_per_atom": 0, "magnetic_order_without_4f_moments": "none"}, "notes_on_the_results": {"notes": ["The direction of the lowest principal value lies 4° from a.", "The conductivity would be 5% higher without four-phonon scattering, and 1% lower in the relaxation-time approximation.", "Our own correction for the longest sound waves, which phono3py's mesh samples poorly, gives 14% of the conductivity.", "The grains' walls are taken to scatter every phonon. The conductivity in grains includes 0.20 W/(m K) of tunnelling, which was calculated again with the walls' scattering added to the modes' widths. The values by axis within one grain include tunnelling.", "Tunnelling isn't calculated again for the mean values without four-phonon scattering and with one isotope of each element, but is held at 0.20 W/(m K).", "By the fitted force constants, the lowest optical mode at Γ is 41 cm⁻¹, moving the atoms mostly along b, with 79% of its kinetic energy on Er (44% on Er1 and 21% on Er3) and 19% on S; and the lowest mode of the waves that double the cell, at q = (1/2, 0, 0), is 27 cm⁻¹, moving the atoms mostly along b, with 57% of its kinetic energy on Er (51% on Er1), 22% on Sm and 21% on S. Under 40 cm⁻¹ the fit can be off by tens of cm⁻¹, and can hide a weak instability. A mode can be low because its atoms are heavy, so these shares needn't show which atom is held most loosely.", "The 4f levels of Er and Sm, which scatter phonons and hold heat in a real crystal, are left out.", "A separate calculation of its harmonic spectrum, by frozen waves, found no imaginary mode at its own wavevectors."]}, "run_times": {"this_property": ["Drawing of randomly displaced supercells: 2 s on 4 vCPUs (AMD EPYC).", "Our DFT code, r²SCAN single point, 74 runs: from 14 s (60 atoms, 5 k-points) to 60 s (100 atoms, 12 k-points) on 16 vCPUs (AMD EPYC), summing to 31 min.", "Our DFT code, r²SCAN DFPT permittivity and Born charges with their ground state (20 atoms, 48 k-points, 336-point k-mesh for the field's response in a reduced basis): 8.6 min on 16 vCPUs (AMD EPYC).", "phono3py and FourPhonon, phonon Boltzmann transport with three-phonon scattering and randomly sampled four-phonon processes, after a fit of force constants to given forces (20 atoms, 325 three-phonon q-points): 6.9 min on 16 vCPUs (AMD EPYC).", "Together these used 12 vCPU-hours."]}}